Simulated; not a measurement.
{"property": "hyperfine couplings of a paramagnetic defect, as ESR and ENDOR would see them", "host": "α-Al₂O₃", "formula": "Al2O3", "defect": "Tc on a site of Al", "symbol": "Tc_Al", "charge": -1, "spin_S": "1/2", "method": "Every coupling is calculated by DFT, and not measured, in the plane-wave PAW program VASP 6.6.1 (a patched build), with the tensors as in Szász, Hornos, Marsman and Gali (Phys. Rev. B 88, 075202). Each is under its method's name: the screened hybrid HSE06; DD-PBE0, an unscreened hybrid with a share of 1/ε∞ = 0.322 of exact exchange (with ε∞ from r²SCAN in our DFT code); the meta-GGA r²SCAN; or the GGA PBEsol. With less exact exchange a trapped carrier tends to spread further. The cell has 190 sites, on r²SCAN's lattice from our DFT code, with the Γ point alone, a cutoff of 400 eV and the PAW files Al_GW, O and Tc_sv_GW. The starting structure and the spin came from an earlier search over sites, shapes and spins, in r²SCAN and HSE06 in our DFT code. HSE06 relaxed it at that spin, aiming at forces under 0.05 eV/Å. Each method was then made self-consistent at that one structure and spin, from HSE06's orbitals. The contact term includes VASP's perturbative term for the core's polarisation at O and Tc, which VASP finds with a GGA's potential in every method. It leaves out the frozen core's polarisation at Al. The calculation is scalar-relativistic, with no spin–orbit coupling, and so has no g shift and no orbital term. It has no vibrations either. Nuclear spins, moments and abundances are from EasySpin's table, after Stone (IAEA INDC(NDS)-0658 and 0650).", "lab_check": "For transition-metal guests' own nuclei, the method missed its check against 28 measured couplings: HSE06's median error in a coupling's size was 39%, with 8 within 30%. DD-PBE0's was 39%, r²SCAN's 51% and PBEsol's 48%. Even the 16 d³ and d⁵ ions of V to Fe, which have little orbital moment, were all too small in size in HSE06, by 30 to 57%. The 5 d⁷ and d⁸ ions of Co, Ni and Cu, whose orbital term is left out, were all too large, by 15 to 216%. For nuclei other than transition-metal guests' own, the method passed its check against 73 measured couplings of 45 centres: HSE06's median error in a coupling's size was 7%, with 65 within 30%. DD-PBE0's was 7%, r²SCAN's 10% and PBEsol's 19%. HSE06's median error in 16 measured quadrupole couplings' sizes was 8%, and 58 of 71 centres had the point group of their source's model. Signs weren't checked, and many of the measured values were read from abstracts or from others' tables. Another 8 measured centres have no finished calculation.", "known_error": "In tests in HSE06 on a few centres, the largest coupling of the atom with the most spin changed by up to 7% in a cell twice as large (5 centres, in SiC, AlN, Si₃N₄ and HfO₂), by up to 3% with a higher cutoff and finer grids (9 centres), and by under 1% when relaxed further (10). In the first two of those tests, weaker couplings changed by up to 11% and 6%. All of those were at the Γ point. For five more centres in smaller cells of InGaZnO₄, In₂O₃ and ZnO, three of them at a mean-value point, the higher cutoff and finer grids changed none by over 4%. In narrower gaps the spin reaches further, and the errors are larger: for Se⁺ in Si, in PBEsol, 512 sites on a mesh changed the nearest Si's coupling by about 20%, and a weaker one by over a factor of two. Each PAW file was tested on a few small radicals or free ions, against all-electron X2C in PySCF in the same functional, with the coupling's operator by our own code. Each isotope below has VASP's error in a for the worst test with s-like spin, and for the worst with pure p or d spin, whose a comes from polarisation alone, where there was such a test. Those errors are percentages of the all-electron HSE06 value, and a positive one lies on the side away from zero. With p or d spin, much of r²SCAN's and PBEsol's difference from HSE06 in a is this error in the core's treatment, so b and the atoms' spins compare the functionals more fairly. The field gradients weren't tested in that way. Quadrupole couplings of B, Zn, Ga, Ge and In may be somewhat off. Searching 47 defects again, with three times the random moves, found a state that was over 0.1 eV lower at 5 of their 154 stable charges (3%), all in oxides.", "definitions": "Couplings are for H = S·A·I, with the state's whole spin S, and include the sign of the isotope's magnetic moment. The isotropic part a is the contact term. The axial part b is half of the dipolar principal value of largest size, so an axial tensor has a + 2b along its axis and a − b across it. At g = 2, 28.0 MHz splits a line by 1 mT. Vzz is the electric field gradient's principal value of largest size, and η is |Vxx − Vyy|/|Vzz|. In the methods other than HSE06, b and Vzz are from the principal values whose axes lie nearest to HSE06's. An atom's spin is the net spin, in electrons, of all the space that is nearer to it than to any other atom, so a vacancy's is shared among its neighbours. The parts by angular momentum are those within its PAW sphere, which misses much of a diffuse orbital and can take in some of a neighbour's. Places are in Å from the defect's middle. They and the axes are in the Cartesian frame of the primitive cell below. A small v is a vacancy.", "notes": ["Spin lies in the d shell of Tc. Except in high-spin d⁵ and octahedral d³, the missing orbital term can change its couplings by up to a factor of three, or even their sign.", "The quadrupole coupling of Al may be somewhat too small, through its PAW file."], "structure_in_HSE06": {"in_words": "One Tc lies on a 6-fold site of Al, with 6 O at 2.07 to 2.10 Å and 1 Al at 2.65 Å.", "atoms_as_element_x_y_z_spin": ["Tc 0.00 0.00 0.00 0.82", "O 1.04 -1.53 0.94 0.03", "O -1.85 -0.13 0.94 0.03", "O 0.81 1.66 0.94 0.03", "O -0.76 1.35 -1.42 0.02", "O -0.79 -1.33 -1.42 0.02", "O 1.55 -0.02 -1.42 0.02"]}, "spin_on_all_atoms_by_element": {"HSE06": {"Al": 0.02, "O": 0.16, "Tc": 0.82}, "DD-PBE0": {"Al": 0.02, "O": 0.15, "Tc": 0.83}, "r²SCAN": {"Al": 0.02, "O": 0.17, "Tc": 0.82}, "PBEsol": {"Al": 0.02, "O": 0.19, "Tc": 0.79}}, "isotopes": {"⁹⁹Tc": {"I": "9/2", "γ/2π_MHz/T": 9.629, "Q_barn": -0.129, "natural_abundance_percent": 0.0, "tests_on_radicals": {"with pure d spin": {"all_electron_a_in_HSE06_MHz": -621, "VASP's_error_percent": {"HSE06": 1, "r²SCAN": 2, "PBEsol": 0}}}}, "¹⁷O": {"I": "5/2", "γ/2π_MHz/T": -5.774, "Q_barn": -0.0256, "natural_abundance_percent": 0.038, "tests_on_radicals": {"with s-like spin": {"all_electron_a_in_HSE06_MHz": -275, "VASP's_error_percent": {"HSE06": 3, "r²SCAN": 15, "PBEsol": 6}}, "with pure p spin": {"all_electron_a_in_HSE06_MHz": -58.8, "VASP's_error_percent": {"HSE06": 5, "r²SCAN": 69, "PBEsol": 19}}, "VASP's_error_in_b_in_HSE06_percent": 2}}, "²⁷Al": {"I": "5/2", "γ/2π_MHz/T": 11.103, "Q_barn": 0.1466, "natural_abundance_percent": 100.0, "tests_on_radicals": {"with s-like spin": {"all_electron_a_in_HSE06_MHz": 640, "VASP's_error_percent": {"HSE06": -1, "r²SCAN": -5, "PBEsol": 0}}, "with pure p spin": {"all_electron_a_in_HSE06_MHz": -118, "VASP's_error_percent": {"HSE06": 4, "r²SCAN": 11, "PBEsol": -4}}, "VASP's_error_in_b_in_HSE06_percent": 0}}}, "about_the_shells": "No symmetry was imposed on the runs. The approximate point group has those of the crystal's operations that keep the nearby atoms within 0.07 Å (0.2 Å in a flexible network, if its bonds match), and the main spins and their couplings within 15%, in HSE06 or on a mesh if one was run. Spins and tensors are averaged over it, since the supercell and its k-point often have less symmetry than the defect. Where they split like nuclei by more than that, the group found is too low. A shell is the nuclei of one element that lie about as far from the defect's middle and whose principal values match within about 5% of the largest, by symmetry or by chance. Its values are their mean, and its place, neighbours and axis are those of one of them. Only the defect's own atoms, those with the most spin and the most strongly coupled are given, and none that lies nearly as close to the defect's image in the next cell. The values are for one frozen structure, whose spin can be gathered on fewer atoms than ESR finds. A real centre that hops or tunnels between like distortions shows their average, and one on another of the host's sites may differ.", "approximate_point_group": "C3", "shells": [{"nucleus": "⁹⁹Tc", "count": 1, "role": "the defect's own and the one with the most spin in HSE06", "place_Å": "0.00 0.00 0.00", "neighbours": "6 O at 2.07 to 2.10 Å", "spin_on_each_atom": {"HSE06": 0.823, "DD-PBE0": 0.829, "r²SCAN": 0.816, "PBEsol": 0.788}, "spin_in_its_sphere_in_HSE06": {"s": 0.003, "p": 0.003, "d": 0.749, "f": 0.001}, "isotropic_a_MHz": {"HSE06": -334, "DD-PBE0": -375, "r²SCAN": -385, "PBEsol": -216}, "core's_part_of_a_in_HSE06_MHz": -69.4, "axial_b_MHz": {"HSE06": 113, "DD-PBE0": 111, "r²SCAN": 90.9, "PBEsol": 124}, "principal_values_in_HSE06_MHz": [-447, -447, -108], "axis_of_b_in_HSE06": "0.00 0.00 1.00", "quadrupole_coupling_eQVzz/h_MHz": {"HSE06": -48.1, "DD-PBE0": -47.8, "r²SCAN": -46.0, "PBEsol": -49.7}, "η_in_HSE06": 0.0}, {"nucleus": "¹⁷O", "count": 3, "place_Å": "1.04 -1.53 0.94", "from_the_nearest_atom_with_the_most_spin_Å": 2.07, "neighbours": "3 Al at 1.79 to 1.92 Å and 1 Tc at 2.07 Å", "spin_on_each_atom": {"HSE06": 0.025, "DD-PBE0": 0.025, "r²SCAN": 0.027, "PBEsol": 0.029}, "spin_in_its_sphere_in_HSE06": {"p": 0.008}, "isotropic_a_MHz": {"HSE06": -2.2, "DD-PBE0": -2.3, "r²SCAN": -5.6, "PBEsol": -1.41}, "core's_part_of_a_in_HSE06_MHz": 1.46, "axial_b_MHz": {"HSE06": -3.36, "DD-PBE0": -3.28, "r²SCAN": -3.58, "PBEsol": -3.74}, "principal_values_in_HSE06_MHz": [-8.93, 1.66, 0.66], "axis_of_b_in_HSE06": "-0.04 0.07 1.00", "quadrupole_coupling_eQVzz/h_MHz": {"HSE06": 2.2, "DD-PBE0": 2.19, "r²SCAN": 2.09, "PBEsol": 2.07}, "η_in_HSE06": 0.62}, {"nucleus": "²⁷Al", "count": 1, "place_Å": "0.00 0.00 -2.65", "from_the_nearest_atom_with_the_most_spin_Å": 2.65, "neighbours": "6 O at 1.87 to 1.98 Å", "spin_on_each_atom": {"HSE06": 0.007, "DD-PBE0": 0.006, "r²SCAN": 0.006, "PBEsol": 0.009}, "spin_in_its_sphere_in_HSE06": {"s": -0.001, "p": -0.001, "d": 0.002}, "isotropic_a_MHz": {"HSE06": -6.96, "DD-PBE0": -7.44, "r²SCAN": -6.6, "PBEsol": -2.66}, "axial_b_MHz": {"HSE06": 1.05, "DD-PBE0": 1.02, "r²SCAN": 1.02, "PBEsol": 1.23}, "principal_values_in_HSE06_MHz": [-8.01, -8.01, -4.85], "axis_of_b_in_HSE06": "0.00 0.00 1.00", "quadrupole_coupling_eQVzz/h_MHz": {"HSE06": 2.45, "DD-PBE0": 2.49, "r²SCAN": 2.29, "PBEsol": 2.27}, "η_in_HSE06": 0.0}, {"nucleus": "¹⁷O", "count": 3, "place_Å": "-0.79 -1.33 -1.42", "from_the_nearest_atom_with_the_most_spin_Å": 2.1, "neighbours": "3 Al at 1.81 to 1.98 Å and 1 Tc at 2.10 Å", "spin_on_each_atom": {"HSE06": 0.023, "DD-PBE0": 0.022, "r²SCAN": 0.023, "PBEsol": 0.026}, "spin_in_its_sphere_in_HSE06": {"p": 0.008}, "isotropic_a_MHz": {"HSE06": -0.39, "DD-PBE0": -0.27, "r²SCAN": -1.82, "PBEsol": -0.8}, "core's_part_of_a_in_HSE06_MHz": 1.54, "axial_b_MHz": {"HSE06": -3.3, "DD-PBE0": -3.23, "r²SCAN": -3.35, "PBEsol": -3.57}, "principal_values_in_HSE06_MHz": [-6.99, 3.22, 2.59], "axis_of_b_in_HSE06": "0.42 0.77 -0.48", "quadrupole_coupling_eQVzz/h_MHz": {"HSE06": 2.46, "DD-PBE0": 2.46, "r²SCAN": 2.32, "PBEsol": 2.34}, "η_in_HSE06": 0.35}, {"nucleus": "²⁷Al", "count": 3, "place_Å": "2.39 -1.41 2.20", "from_the_nearest_atom_with_the_most_spin_Å": 3.54, "neighbours": "6 O at 1.85 to 2.00 Å", "spin_on_each_atom": {"HSE06": 0.001, "DD-PBE0": 0.001, "r²SCAN": 0.001, "PBEsol": 0.001}, "spin_in_its_sphere_in_HSE06": {"p": 0.001}, "isotropic_a_MHz": {"HSE06": 3.71, "DD-PBE0": 3.54, "r²SCAN": 4.41, "PBEsol": 4.43}, "axial_b_MHz": {"HSE06": 0.65, "DD-PBE0": 0.65, "r²SCAN": 0.69, "PBEsol": 0.69}, "principal_values_in_HSE06_MHz": [5.02, 3.12, 2.99], "axis_of_b_in_HSE06": "0.80 -0.23 0.55", "quadrupole_coupling_eQVzz/h_MHz": {"HSE06": -6.02, "DD-PBE0": -6.07, "r²SCAN": -5.8, "PBEsol": -5.8}, "η_in_HSE06": 0.29}, {"nucleus": "²⁷Al", "count": 3, "place_Å": "-2.36 -1.36 -0.44", "from_the_nearest_atom_with_the_most_spin_Å": 2.76, "neighbours": "6 O at 1.84 to 2.02 Å", "spin_on_each_atom": {"HSE06": 0.002, "DD-PBE0": 0.001, "r²SCAN": 0.001, "PBEsol": 0.002}, "spin_in_its_sphere_in_HSE06": {"p": -0.001, "d": 0.001}, "isotropic_a_MHz": {"HSE06": 1.41, "DD-PBE0": 1.05, "r²SCAN": 1.51, "PBEsol": 3.49}, "axial_b_MHz": {"HSE06": 0.68, "DD-PBE0": 0.69, "r²SCAN": 0.67, "PBEsol": 0.69}, "principal_values_in_HSE06_MHz": [2.77, 0.77, 0.67], "axis_of_b_in_HSE06": "0.87 0.47 0.14", "quadrupole_coupling_eQVzz/h_MHz": {"HSE06": -1.46, "DD-PBE0": -1.48, "r²SCAN": -1.39, "PBEsol": -1.37}, "η_in_HSE06": 0.61}, {"nucleus": "²⁷Al", "count": 3, "place_Å": "0.01 -2.77 -2.16", "from_the_nearest_atom_with_the_most_spin_Å": 3.52, "neighbours": "6 O at 1.81 to 1.99 Å", "spin_on_each_atom": {"HSE06": 0.0, "DD-PBE0": 0.0, "r²SCAN": 0.0, "PBEsol": 0.001}, "isotropic_a_MHz": {"HSE06": -1.61, "DD-PBE0": -1.58, "r²SCAN": -2.45, "PBEsol": -1.63}, "axial_b_MHz": {"HSE06": 0.39, "DD-PBE0": 0.39, "r²SCAN": 0.38, "PBEsol": 0.39}, "principal_values_in_HSE06_MHz": [-2.1, -1.91, -0.83], "axis_of_b_in_HSE06": "0.01 0.77 0.64", "quadrupole_coupling_eQVzz/h_MHz": {"HSE06": -4.49, "DD-PBE0": -4.53, "r²SCAN": -4.33, "PBEsol": -4.31}, "η_in_HSE06": 0.54}, {"nucleus": "¹⁷O", "count": 3, "place_Å": "-3.14 0.12 3.08", "from_the_nearest_atom_with_the_most_spin_Å": 4.4, "neighbours": "4 Al at 1.83 to 2.01 Å", "spin_on_each_atom": {"HSE06": 0.001, "DD-PBE0": 0.001, "r²SCAN": 0.001, "PBEsol": 0.001}, "spin_in_its_sphere_in_HSE06": {"p": 0.001}, "isotropic_a_MHz": {"HSE06": -1.45, "DD-PBE0": -1.39, "r²SCAN": -1.83, "PBEsol": -1.72}, "core's_part_of_a_in_HSE06_MHz": 0.1, "axial_b_MHz": {"HSE06": -0.28, "DD-PBE0": -0.27, "r²SCAN": -0.32, "PBEsol": -0.32}, "principal_values_in_HSE06_MHz": [-2.0, -1.18, -1.17], "axis_of_b_in_HSE06": "-0.68 0.08 0.73", "quadrupole_coupling_eQVzz/h_MHz": {"HSE06": 2.17, "DD-PBE0": 2.17, "r²SCAN": 2.06, "PBEsol": 2.02}, "η_in_HSE06": 0.2}], "agreement_between_methods": {"about": "Each is against HSE06. The overlap is 1 − Σ|s − s′|/Σ(|s| + |s′|) over all atoms, and is 1 where their spins are the same. The counts and the mean are over the shells above that have a principal value of 5 MHz or more in HSE06, and the mean is of the changes' sizes, in the principal value whose axis lies nearest to that of HSE06's largest.", "DD-PBE0": {"overlap_of_the_atoms'_spins": 0.99, "shells_with_the_same_sign_of_a": "5 of 5", "same_strongest_shell": true, "mean_change_in_the_largest_principal_value_percent": 5}, "r²SCAN": {"overlap_of_the_atoms'_spins": 0.99, "shells_with_the_same_sign_of_a": "5 of 5", "same_strongest_shell": true, "mean_change_in_the_largest_principal_value_percent": 18}, "PBEsol": {"overlap_of_the_atoms'_spins": 0.96, "shells_with_the_same_sign_of_a": "5 of 5", "same_strongest_shell": true, "mean_change_in_the_largest_principal_value_percent": 21}}, "host_crystal": {"space_group": "R-3c", "primitive_cell_Å": ["-4.7596 0.0000 0.0000", "2.3798 -4.1219 0.0000", "-2.3798 1.3740 4.3321"], "supercell_matrix": [[-2, -3, -1], [0, 2, -1], [3, 0, -1]], "nearest_image_Å": 12.7}, "run_times": ["a rough start in PBEsol or PBEsol+U, an HSE06 relaxation, and the couplings in HSE06 and then in the three other methods, in VASP (190 atoms): 6,273 s on 16 vCPUs (AMD EPYC)."]}